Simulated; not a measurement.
{"series": "MoO2(CH3)Cl*, on the clean faces of conductors", "what_changes": "the face", "about": "These values are gathered from the members' own records, and the series may have further members that aren't given here. A pair of members is compared in the methods that have both. The methods disagree on it if two put it in opposite orders, each by more than any stated margin, and it's otherwise too close to tell if one is within that margin. Signs are counted likewise. A percentage is null where the mean size is within the margin. Agreement between methods doesn't show that they're right.", "quantities": [{"quantity": "the energy of Mo(solid) + CH4(g) + HCl(g) + 2 H2O(g) → MoO2(CH3)Cl* + 3 H2(g), in eV", "methods_and_checks": ["Plane-wave PAW DFT. rev-vdW-DF2 made the structures and vibrations, from starts that learned potentials proposed, and r²SCAN+rVV10, optB88-vdW and RPBE are single points on those structures. optB88-vdW is close kin to rev-vdW-DF2, so their agreement shows little, and RPBE has no dispersion, so it binds large fragments too weakly. A star marks what is adsorbed. Each fragment is alone in its cell on a clean face, where a film that grows is crowded and rough. Energies are electronic, with no zero-point energy unless they say so. Against 9 binding energies of H, O and small molecules on Ru, Rh and Ir, derived from measurements, the mean absolute error was 0.33 eV (29% of the mean size) in rev-vdW-DF2, 0.49 (43%) in r²SCAN+rVV10, 0.33 (29%) in optB88-vdW and 0.29 (25%) in RPBE. In rev-vdW-DF2, all of them were too strong. RPBE's error is mostly that of NH₃ and two alkanes, which it binds too weakly or not at all. In rev-vdW-DF2, 7 differences between them of over 0.2 eV (0.61 on average) were 25% off, and 100% had the right sign. So rev-vdW-DF2 missed our pass mark (0.2 eV and 25%, with differences under 50% off and 85% right in sign). Trends between faces are barely tested. No measured case had a halogen, a precursor or a large ligand, or was on Mo or a compound. In all 26 whole reactions that were checked against tabulated enthalpies (of metal halides, carbonyls and RuO₄), all four methods put the way from the gaseous precursor to the film too far uphill, by a mean 1.6 to 1.9 eV a molecule (47% to 57% of the mean size). Their spread doesn't show this error, and how it's shared among the steps is unknown."], "members": [{"member": "Mo(110)", "rev-vdW-DF2": -3.56, "r²SCAN+rVV10": -3.9, "optB88-vdW": -3.78, "RPBE": -1.69}, {"member": "Mo(111)", "note": "In DFT 2 of its 5 starts didn't stay whole, and the lowest of those became MoO2(CH3)* + Cl*, so this minimum may be a high and short-lived one, whose energy is no guide to how strongly the face binds it.", "rev-vdW-DF2": -4.84, "r²SCAN+rVV10": -5.24, "optB88-vdW": -5.01, "RPBE": -3.13}, {"member": "Mo(321)", "rev-vdW-DF2": -4.64, "r²SCAN+rVV10": -5.04, "optB88-vdW": -4.81, "RPBE": -2.74}], "agreement": {"margin": 0.05, "all methods but RPBE": {"on_each_member's_sign": {"agree": 3, "disagree": 0}, "on_each_pair's_order": {"agree": 3, "disagree": 0}}, "all methods": {"on_each_member's_sign": {"agree": 3, "disagree": 0}, "on_each_pair's_order": {"agree": 3, "disagree": 0}}, "r²SCAN+rVV10 against rev-vdW-DF2": {"on_each_member's_sign": {"agree": 3, "disagree": 0}, "on_each_pair's_order": {"agree": 3, "disagree": 0}, "mean_difference": -0.38, "mean_absolute_difference_as_percent_of_the_mean_size": 8.7, "mean_absolute_difference_in_changes_between_members_as_percent_of_their_mean_size": 4.7}, "optB88-vdW against rev-vdW-DF2": {"on_each_member's_sign": {"agree": 3, "disagree": 0}, "on_each_pair's_order": {"agree": 3, "disagree": 0}, "mean_difference": -0.187, "mean_absolute_difference_as_percent_of_the_mean_size": 4.3, "mean_absolute_difference_in_changes_between_members_as_percent_of_their_mean_size": 3.9}, "RPBE against rev-vdW-DF2": {"on_each_member's_sign": {"agree": 3, "disagree": 0}, "on_each_pair's_order": {"agree": 3, "disagree": 0}, "mean_difference": 1.83, "mean_absolute_difference_as_percent_of_the_mean_size": 42.0, "mean_absolute_difference_in_changes_between_members_as_percent_of_their_mean_size": 14.8}}}]}